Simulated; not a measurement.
{"material": "amorphous SiO₂/largely crystalline HfO₂ with an oxide layer of 75% Sr and 25% Pr", "family": "dipole layers between amorphous silica and largely crystalline hafnia", "design": {"dopant": "Sr", "codopant": "Pr", "share": 25}, "added_cations_1e14_per_cm2": {"Pr": 1.81, "Sr": 5.44}, "method": "Learned potentials made this structure. NEP89 quenched the two films, and PET-MAD relaxed them, and then, with every mass set to 25 u, melted the middle of the stack at 5000 K, held it at 3200 K for 4.5 ps, cooled it to 1400 K in 9 ps and then to 100 K, and relaxed it. r²SCAN in our DFT code at 500 eV (PAW, Γ point, dipole correction) then relaxed it for up to 12 steps, towards 0.12 eV/Å. Atoms tagged 0 stayed where the potentials put them, and those tagged 2 moved as one body. The undoped stacks' and crystalline oxides' values were calculated beforehand in our DFT code, with the same PAW files. A threshold shift is the vacuum step of a blank, which is the same stack with a layer of HfO₂, less this stack's. The learned potential is poor for open 4f shells, so it melted La in place of Pr, and only the DFT relaxation tells the two apart. There Pr is trivalent, with its 4f electrons held in the core, so their levels are left out of the gap.", "check_against_measurements": "This method missed its check: for six elements, differences between mean shifts were 0.32 V off, where 0.25 was allowed and predicting no change gives 0.44. That supports a large change's direction, and not its size. The other quantities are unchecked. No measured shift was compared for Pr. Measured with Sr alone, in other stacks: the most negative of five caps of unknown dose (Kirsch et al., Applied Physics Letters, 2008), whose shifts were 0.25 to 0.6 V in size (Sivasubramani et al., VLSI Symposium 2007).", "limits": "There is no silicon channel, gate metal or fixed charge, and the layer was put at the interface by hand. The potentials have no explicit long-range electrostatics. PET-MAD's energies favour large dipoles more than r²SCAN's do, so it probably exaggerates differences between layers. The slab's free faces can set its gap. The melt's height is fixed by an assumed volume for each oxide, which the added thickness mostly repeats.", "note": "This is one small glass. Its step scatters from glass to glass by 0.6 to 1.2 V, depending on the layer, so only the mean of many is a prediction. A state's shares are as our DFT code divides it among the atoms, and another division would give other shares.", "caution": "Some of these results are doubtful; see the notes after them.", "zero_of_the_shifts": "The blank only adds HfO₂ to HfO₂, which should shift nothing, yet its vacuum step lies 0.26 ± 0.05 V from that of the stack with no layer, for an unknown cause. So the zero of these shifts is unsure by about that much, and those from the blank were mostly more negative than the measured ones.", "threshold_shift_of_all_cells_V": {"mean": -0.888, "standard_error": 0.077, "cells": 127, "mean_from_the_stack_with_no_layer": -0.621}, "r2SCAN": {"vacuum_step_hafnia_less_silica_eV": 0.159, "slab_gap_eV": 3.937, "highest_filled_state_shares": {"O": 0.96, "Si": 0.0, "Hf": 0.04, "Pr": 0.0, "Sr": 0.0}, "lowest_empty_state_shares": {"O": 0.66, "Si": 0.17, "Hf": 0.06, "Pr": 0.02, "Sr": 0.09}, "threshold_shift_V": -1.988, "largest_force_left_eV_per_angstrom": 0.04, "dopants": {"Pr": {"effective_coordination_number": 5.72, "oxygen_bond_angstrom": 2.407, "share_of_its_oxygens_on_Si": 0.27, "share_of_its_oxygens_on_Hf": 0.82}, "Sr": {"effective_coordination_number": 5.15, "oxygen_bond_angstrom": 2.508, "share_of_its_oxygens_on_Si": 0.27, "share_of_its_oxygens_on_Hf": 0.77}}, "Si_O_Si_bridges": 45, "oxygens_on_one_Si": 6, "O_O_bonds": 0}, "structure_from_the_learned_potentials": {"cell_angstrom": [10.5, 10.5, 29.0], "elements": "O O Si O O Si O O O O Si Si O Si O O Si Si Si O Si O O O Si Si O O O O Si Si O O O O Si O O O O O Si O Si Si O Si O O O O Si O O O O O O O O Si O Si Si Si O O Si O O O O O Hf O O O O O O Hf Hf Hf Hf O Hf Hf O O O O O O O Hf O Hf O O O O O O Hf O Hf Hf O O Hf O Hf O O O O O Hf Hf Hf O O Hf O O O Hf O O O Hf Hf O O Hf O O O O Hf Hf O O O O Pr O Sr Sr Sr Sr O Sr O O Pr Sr O O O", "tags": "10011100110111100111001010010100011010000001010000110001011001111111010121122121211112211111222221211221122211222122111111112222111221221211222211111111111111111", "positions_angstrom": [[9.367, 6.795, 14.873], [4.109, 6.675, 7.372], [1.584, 4.051, 7.896], [3.305, 9.524, 12.57], [7.872, 5.166, 13.346], [2.127, 3.291, 10.666], [2.352, 7.379, 5.619], [8.678, 5.124, 7.513], [3.146, 3.712, 11.879], [9.045, 3.042, 9.59], [1.629, 8.667, 6.34], [9.422, 5.82, 13.547], [9.67, 0.354, 13.774], [1.994, 8.651, 9.512], [7.29, 4.547, 10.786], [1.655, 8.47, 7.966], [7.398, 9.168, 8.429], [0.603, 7.553, 11.841], [9.538, 10.14, 12.355], [4.21, 4.94, 13.999], [3.836, 0.393, 6.197], [2.869, 3.189, 7.428], [5.657, 8.913, 11.799], [0.127, 3.354, 7.731], [7.13, 8.62, 11.202], [7.943, 5.652, 6.149], [7.91, 9.407, 5.329], [2.018, 10.294, 9.589], [6.96, 10.434, 7.508], [0.863, 7.758, 10.241], [5.672, 6.67, 7.792], [6.789, 10.482, 5.888], [5.194, 10.15, 5.647], [3.462, 8.274, 10.179], [4.491, 0.161, 10.346], [5.534, 3.272, 6.554], [4.162, 9.336, 11.248], [0.074, 8.82, 5.852], [6.182, 8.06, 8.488], [6.534, 6.389, 6.461], [7.602, 4.289, 5.276], [2.514, 9.981, 5.945], [3.943, 3.288, 6.198], [2.919, 2.139, 9.875], [9.007, 8.393, 6.054], [7.399, 3.993, 12.3], [3.984, 0.674, 7.803], [2.973, 6.073, 6.366], [8.116, 2.613, 7.179], [3.692, 1.853, 5.444], [0.682, 2.772, 11.29], [1.779, 4.371, 9.509], [9.042, 3.619, 8.027], [3.614, 4.779, 5.544], [7.008, 1.477, 5.243], [7.076, 7.065, 10.757], [8.846, 6.849, 5.502], [1.834, 6.917, 12.601], [8.61, 2.886, 12.198], [8.65, 8.45, 7.653], [5.913, 5.393, 8.76], [3.352, 0.706, 9.317], [9.529, 0.752, 11.13], [9.61, 2.375, 10.959], [4.505, 4.412, 12.495], [6.251, 5.697, 10.378], [8.128, 9.22, 12.362], [4.961, 5.569, 11.393], [7.038, 2.917, 6.013], [7.626, 9.537, 9.958], [1.665, 5.462, 7.118], [5.879, 3.465, 12.63], [0.402, 6.078, 23.75], [4.164, 0.709, 18.194], [4.635, 9.822, 16.566], [8.042, 7.819, 21.742], [5.322, 0.824, 21.937], [0.289, 7.161, 17.326], [8.087, 2.568, 23.696], [1.515, 8.418, 19.474], [0.397, 2.578, 23.755], [6.37, 7.431, 19.6], [10.217, 8.447, 15.898], [3.647, 4.21, 15.98], [5.254, 4.184, 19.109], [0.395, 9.581, 23.757], [6.795, 4.319, 23.323], [7.911, 9.742, 17.68], [4.193, 9.669, 20.177], [5.57, 3.871, 16.907], [5.272, 8.372, 15.282], [8.071, 7.761, 18.368], [8.042, 4.317, 21.738], [8.087, 9.564, 23.702], [5.322, 4.324, 21.933], [1.544, 7.829, 23.328], [0.072, 0.826, 21.939], [2.598, 10.075, 19.05], [2.792, 7.835, 21.741], [4.31, 2.625, 20.139], [5.34, 7.702, 17.98], [8.042, 0.816, 21.743], [5.322, 7.827, 21.935], [9.545, 2.655, 20.092], [7.124, 2.498, 16.915], [0.07, 7.829, 21.941], [4.206, 2.574, 22.222], [6.793, 7.819, 23.326], [2.928, 9.062, 17.36], [6.687, 9.714, 19.389], [1.542, 0.829, 23.331], [8.092, 6.063, 23.696], [9.458, 2.573, 22.225], [4.163, 0.429, 15.107], [5.646, 2.572, 23.75], [2.838, 9.58, 23.701], [8.171, 8.989, 15.834], [0.259, 4.55, 18.553], [8.928, 4.414, 19.189], [10.112, 7.858, 19.148], [9.899, 0.85, 19.323], [10.022, 9.585, 17.658], [6.569, 2.514, 19.023], [5.503, 0.84, 19.655], [2.793, 4.327, 21.737], [2.843, 6.079, 23.692], [2.84, 2.582, 23.699], [9.46, 6.073, 22.224], [2.125, 3.114, 15.64], [6.95, 5.437, 19.126], [3.467, 4.467, 18.141], [9.456, 9.576, 22.228], [6.791, 0.819, 23.328], [6.413, 0.358, 16.858], [5.649, 6.072, 23.747], [4.21, 6.076, 22.219], [9.764, 6.662, 12.183], [0.072, 4.324, 21.939], [1.29, 1.082, 18.972], [9.45, 9.583, 20.107], [1.547, 4.326, 23.326], [4.205, 9.576, 22.226], [5.645, 9.572, 23.754], [2.793, 0.833, 21.744], [7.431, 2.164, 15.038], [10.381, 4.615, 13.911], [3.013, 6.857, 18.34], [9.488, 6.183, 20.094], [0.438, 5.008, 16.266], [6.716, 10.454, 14.261], [9.657, 2.514, 14.62], [1.859, 3.329, 19.713], [4.653, 6.082, 20.028], [6.949, 6.755, 16.161], [8.506, 3.958, 17.198], [2.825, 6.011, 16.09], [3.221, 7.551, 14.211], [2.135, 0.541, 13.99], [0.268, 9.117, 12.237], [1.345, 8.91, 14.963], [8.645, 1.203, 17.836]]}, "structure_after_r2SCAN": {"cell_angstrom": [10.5, 10.5, 29.0], "elements": "O O Si O O Si O O O O Si Si O Si O O Si Si Si O Si O O O Si Si O O O O Si Si O O O O Si O O O O O Si O Si Si O Si O O O O Si O O O O O O O O Si O Si Si Si O O Si O O O O O Hf O O O O O O Hf Hf Hf Hf O Hf Hf O O O O O O O Hf O Hf O O O O O O Hf O Hf Hf O O Hf O Hf O O O O O Hf Hf Hf O O Hf O O O Hf O O O Hf Hf O O Hf O O O O Hf Hf O O O O Pr O Sr Sr Sr Sr O Sr O O Pr Sr O O O", "tags": "10011100110111100111001010010100011010000001010000110001011001111111010121122121211112211111222221211221122211222122111111112222111221221211222211111111111111111", "positions_angstrom": [[9.251, 6.967, 14.65], [4.109, 6.675, 7.372], [1.584, 4.051, 7.896], [3.269, 9.5, 12.433], [7.715, 5.268, 13.246], [2.086, 3.298, 10.666], [2.352, 7.379, 5.619], [8.678, 5.124, 7.513], [3.092, 3.728, 11.873], [9.031, 3.071, 9.585], [1.629, 8.667, 6.34], [9.273, 5.887, 13.411], [9.731, 0.376, 13.728], [2.011, 8.634, 9.502], [7.203, 4.476, 10.782], [1.655, 8.47, 7.966], [7.398, 9.168, 8.429], [0.532, 7.525, 11.759], [9.509, 10.157, 12.316], [4.117, 5.1, 13.918], [3.836, 0.393, 6.197], [2.869, 3.189, 7.428], [5.662, 8.902, 11.734], [0.127, 3.354, 7.731], [7.15, 8.588, 11.196], [7.943, 5.652, 6.149], [7.91, 9.407, 5.329], [2.03, 10.28, 9.599], [6.96, 10.434, 7.508], [0.876, 7.726, 10.179], [5.672, 6.67, 7.792], [6.789, 10.482, 5.888], [5.194, 10.15, 5.647], [3.506, 8.254, 10.084], [4.515, 0.167, 10.302], [5.534, 3.272, 6.554], [4.187, 9.313, 11.161], [0.074, 8.82, 5.852], [6.182, 8.06, 8.488], [6.534, 6.389, 6.461], [7.602, 4.289, 5.276], [2.514, 9.981, 5.945], [3.943, 3.288, 6.198], [2.88, 2.13, 9.887], [9.007, 8.393, 6.054], [7.307, 3.975, 12.327], [3.984, 0.674, 7.803], [2.973, 6.073, 6.366], [8.116, 2.613, 7.179], [3.692, 1.853, 5.444], [0.644, 2.771, 11.286], [1.769, 4.373, 9.501], [9.042, 3.619, 8.027], [3.614, 4.779, 5.544], [7.008, 1.477, 5.243], [7.084, 7.034, 10.754], [8.846, 6.849, 5.502], [1.726, 6.863, 12.538], [8.544, 2.896, 12.194], [8.65, 8.45, 7.653], [5.913, 5.393, 8.76], [3.346, 0.712, 9.316], [9.474, 0.781, 11.108], [9.554, 2.407, 10.974], [4.436, 4.478, 12.463], [6.236, 5.678, 10.378], [8.096, 9.254, 12.362], [4.907, 5.594, 11.337], [7.038, 2.917, 6.013], [7.659, 9.508, 9.953], [1.665, 5.462, 7.118], [5.763, 3.481, 12.631], [0.199, 6.366, 23.465], [4.008, 0.994, 17.906], [4.485, 10.11, 16.287], [7.839, 8.107, 21.456], [5.119, 1.112, 21.652], [0.097, 7.434, 17.078], [7.884, 2.856, 23.411], [1.357, 8.697, 19.177], [0.194, 2.866, 23.47], [6.206, 7.728, 19.349], [10.07, 8.689, 15.622], [3.448, 4.413, 15.874], [5.097, 4.458, 18.893], [0.192, 9.869, 23.472], [6.591, 4.607, 23.038], [7.757, 10.01, 17.38], [3.998, 9.957, 19.888], [5.394, 4.113, 16.692], [5.136, 8.628, 15.055], [7.901, 8.044, 18.105], [7.839, 4.605, 21.453], [7.884, 9.852, 23.417], [5.118, 4.612, 21.648], [1.341, 8.117, 23.043], [-0.131, 1.114, 21.654], [2.428, 10.36, 18.734], [2.589, 8.123, 21.456], [4.138, 2.889, 19.863], [5.158, 7.97, 17.734], [7.839, 1.104, 21.458], [5.118, 8.115, 21.65], [9.35, 2.921, 19.812], [6.977, 2.783, 16.652], [-0.133, 8.117, 21.656], [4.003, 2.863, 21.937], [6.59, 8.108, 23.041], [2.794, 9.328, 17.069], [6.512, 9.999, 19.086], [1.339, 1.117, 23.046], [7.888, 6.351, 23.411], [9.254, 2.861, 21.94], [4.034, 0.7, 14.803], [5.442, 2.86, 23.465], [2.635, 9.868, 23.416], [8.009, 9.214, 15.563], [0.079, 4.843, 18.351], [8.739, 4.699, 18.954], [9.943, 8.142, 18.886], [9.722, 1.136, 19.034], [9.858, 9.859, 17.354], [6.418, 2.775, 18.764], [5.33, 1.116, 19.396], [2.59, 4.615, 21.452], [2.64, 6.367, 23.406], [2.637, 2.87, 23.414], [9.256, 6.361, 21.939], [1.907, 3.34, 15.57], [6.783, 5.728, 18.866], [3.296, 4.736, 17.968], [9.252, 9.864, 21.943], [6.588, 1.107, 23.043], [6.266, 0.643, 16.558], [5.446, 6.361, 23.462], [4.007, 6.364, 21.934], [9.658, 6.667, 12.017], [-0.132, 4.612, 21.654], [1.102, 1.352, 18.654], [9.269, 9.874, 19.809], [1.344, 4.614, 23.041], [4.002, 9.864, 21.941], [5.441, 9.86, 23.469], [2.59, 1.121, 21.459], [7.399, 2.428, 14.792], [10.18, 4.655, 13.813], [2.888, 7.162, 18.134], [9.293, 6.481, 19.828], [0.265, 5.283, 16.09], [6.554, 10.715, 14.02], [9.731, 2.54, 14.734], [1.673, 3.582, 19.449], [4.487, 6.376, 19.774], [6.81, 6.962, 15.954], [8.328, 4.259, 16.961], [2.653, 6.234, 15.939], [3.109, 7.668, 14.116], [2.023, 0.597, 13.642], [0.202, 9.109, 12.11], [1.271, 9.027, 14.741], [8.519, 1.494, 17.495]]}, "notes_on_the_results": {"known_limit": "Where our DFT code holds a lanthanide's 4f shell in the core, it uses pslibrary's PAW files with an added f projector. That projector was set by agreement with VASP, so a repeat in VASP isn't wholly independent. "}, "run_times": ["melt and quench of 2 cells with the learned potential PET-MAD, 64 runs (161 atoms): 2,069 to 5,123 s each on 4 vCPUs (AMD EPYC, Intel Xeon).", "r²SCAN relaxation in our DFT code, 127 runs (161 atoms): 134 to 1,292 s each on 16 vCPUs (AMD EPYC, Intel Xeon).", "HSE06 single point in our DFT code, 4 runs (161 atoms): 418 to 782 s each on 16 vCPUs (AMD EPYC, Intel Xeon)."]}